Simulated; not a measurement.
{"formula": "CoNi6Rh2", "space_group": "C2/m", "property": "relaxed structure and formation energy", "method": {"name": "r²SCAN", "program": "dft", "known_error": "On magnetic metals in our tests, it missed measured formation enthalpies by 0.08 eV per atom and volumes by 2% on average. Its competing phases and elements may have used any of our builds. Put on one zero, their energies agreed within 0.13 meV per atom in nine of ten, but about one magnetic run in fifty ended in another state."}, "notes": ["A learned potential took the relaxation's first steps, and DFT finished it. No distortion of lower symmetry was looked for, except any that an order of spins or orbitals brings, so the crystal may be unstable against one.", "The hull is built from a list of measured and predicted phases of these elements, in the same method. Most of those were relaxed by a learned potential and then loosely by DFT, which in a few left the potential's cell as it was.", "In our tests the cohesive energies of 22 transition metals missed by 0.4 eV per atom on average, and a compound carries its elements' errors in proportion.", "The states at the Fermi level are averaged over about 0.1 eV.", "A label such as Ni1 counts that element's sites, in the structure's order.", "The formation energy is relative to ferromagnetic fcc Co (lower in r²SCAN than its usual form), ferromagnetic fcc Ni and fcc Rh.", "Our list of phases has no other structure of this formula, so none was compared.", "r²SCAN puts the magnetic metals Cr, Fe and Co too low in energy beside many of their compounds, so one that has been made can seem unstable, most of all where that element is among its competing phases. In our tests, the formation energies of CoSb, Co₂P, Zr₂Co, HfCo₂, FeGe, FeSi and Cr₃Si lay about 0.1 to 0.2 eV per atom above measured ones, but those of Pt's alloys with Cr or Fe (CrPt₃, FePt, FePt₃ and Fe₃Pt) lay about as far below.", "r²SCAN can give a metal moments that are too large, or that the real one lacks, and can choose the wrong order."], "values": {"formation_energy_eV_per_atom": 0.017, "energy_above_hull_meV_per_atom": 24, "cohesive_energy_eV_per_atom": 4.82, "band_gap_eV": 0.0, "states_at_fermi_level_per_eV_per_atom": 1.06, "unenhanced_sommerfeld_coefficient_mJ_per_K2_per_mol_of_atoms": 2.51, "density_g_per_cm3": 9.97, "volume_Å3_per_atom": 11.41, "magnetic_order": "ferromagnetic", "kind_of_order_is_decided_in_this_method": true, "net_moment_μB_per_formula_unit": 7.99, "dimensions_of_bonding": 3, "is_polar": false, "nearest_neighbours_Å": {"Co–Ni": 2.44, "Ni–Ni": 2.44, "Ni–Rh": 2.52}, "neighbours": {"Co": "12 Ni at 2.44 to 2.54 Å [cuboctahedron]", "Ni1": "1 Co at 2.44 Å, 6 Ni at 2.48 to 2.71 Å and 5 Rh (2 at 2.55, 1 at 2.57 and 2 at 2.59 Å) [cuboctahedron]", "Ni2": "8 Ni at 2.44 to 2.54 Å, 3 Co (1 at 2.51 and 2 at 2.54 Å) and 1 Rh at 2.52 Å [cuboctahedron]", "Ni3": "7 Ni at 2.44 to 2.57 Å, 2 Co at 2.45 Å and 3 Rh (2 at 2.55 and 1 at 2.63 Å) [cuboctahedron]", "Rh": "9 Ni at 2.52 to 2.63 Å and 3 Rh (1 at 2.54 and 2 at 2.58 Å) [cuboctahedron]"}, "shortest_distances_of_other_pairs_Å": {"Co–Rh": 3.51, "Co–Co": 3.56}, "lowest_mixture_of_other_formulas": [{"formula": "Ni4Rh", "space_group": "I4/m", "share_of_atoms": 0.694, "formation_energy_eV_per_atom": -0.002, "structure_is_from": "Alexandria"}, {"formula": "Co7Rh6", "space_group": "R-3m", "share_of_atoms": 0.181, "formation_energy_eV_per_atom": -0.029, "structure_is_from": "our own calculations"}, {"formula": "CoNi8", "space_group": "I4/mmm", "share_of_atoms": 0.125, "formation_energy_eV_per_atom": -0.007, "structure_is_from": "Alexandria"}], "energy_above_that_mixture_meV_per_atom": 24}, "structure": {"cell": {"a": 8.084, "b": 3.557, "c": 7.587, "beta": 109.65}, "sites": [["Co", "2a", 0, 0, 0], ["Ni", "4i", 0.0049, 0, 0.6801], ["Ni", "4i", 0.3298, 0, 0.1057], ["Ni", "4i", 0.3418, 0, 0.7887], ["Rh", "4i", 0.3331, 0, 0.4391]], "relaxed_in": "r²SCAN", "before_relaxation": {"source": "a calculated one from the Alexandria database", "space_group": "C2/m", "cell": {"a": 8.159, "b": 3.592, "c": 7.658, "beta": 109.3}, "sites": [["Co", "2a", 0, 0, 0], ["Ni", "4i", 0.0043, 0, 0.6796], ["Ni", "4i", 0.331, 0, 0.1057], ["Ni", "4i", 0.34, 0, 0.7882], ["Rh", "4i", 0.3337, 0, 0.4413]]}}, "run_times": {"relaxation_and_ground_state": ["The learned potential PET-OMat, first guess at the structure, which DFT may not use (9 atoms): 15 s on 4 vCPUs (AMD EPYC).", "r²SCAN single point, 2 runs (9 atoms): 15 s (98 k-points, spin-polarised) and 18 s (480 k-points, light settings) on 4 vCPUs (AMD EPYC).", "r²SCAN single point, 39 runs (spin-polarised): from 12 s (9 atoms, 480 k-points, light settings) to 91 s (36 atoms, 128 k-points, light settings) on 16 vCPUs (AMD EPYC), summing to 16 min.", "r²SCAN relaxation, 3 runs (spin-polarised, 6 steps): from 22 s (9 atoms, 384 k-points) to 53 s (18 atoms, 192 k-points) on 16 vCPUs (AMD EPYC), summing to 1.8 min.", "r²SCAN single point with band energies, 2 runs (9 atoms, 864 k-points, bands at 318 k-points, spin-polarised): 37 to 39 s each on 16 vCPUs (AMD EPYC).", "Together these used 5.0 vCPU-hours."]}}